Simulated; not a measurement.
{"formula": "Mg2ScPN4", "space_group": "Pmn2_1", "property": "refractive index and optical absorption", "method": {"name": "r²SCAN by independent particles, moved to HSE06's gap, without excitons, local fields, phonons or spin–orbit coupling", "program": "dft", "known_error": "In our tests on 54 crystals with direct gaps over 1.2 eV, it missed the refractive index measured below the gap by 3% on average, while Abbe numbers were about a quarter too high, and absorption near the edge was often only half the measured."}, "notes": ["Coordinates of k are in the reciprocal axes of the conventional cell.", "The remaining notes are on the crystal's structure and ground state.", "The gap in r²SCAN is typically 20 to 30% too narrow, by our tests."], "structure": {"cell": {"a": 6.576, "b": 5.624, "c": 5.061}, "sites": [["Mg", "4b", 0.2466, 0.1687, 0], ["Sc", "2a", 0, 0.3514, 0.4945], ["P", "2a", 0, 0.6761, 0.0139], ["N", "2a", 0, 0.3913, 0.9169], ["N", "2a", 0, 0.6855, 0.3401], ["N", "4b", 0.2111, 0.8102, 0.9113]], "relaxed_in": "r²SCAN", "starting_structure": "a calculated one from the Alexandria database"}, "values": {"refractive_index_at_long_wavelengths": 2.11, "electronic_permittivity": 4.45, "refractive_index_at_589_nm": 2.17, "refractive_index_at_589_nm_by_polarisation": {"along a": 2.17, "along b": 2.15, "along c": 2.18}, "birefringence_at_long_wavelengths": 0.031, "birefringence_at_589_nm": 0.037, "abbe_number": 27, "onset_of_direct_absorption_at_1_per_μm_eV": 4.39, "onset_above_band_gap_eV": 0.36, "onset_of_direct_absorption_at_10_per_μm_eV": 5.09, "direct_absorption_at_589_nm_per_μm": 0, "efficiency_of_an_ideal_solar_cell_0.5_μm_thick_by_direct_absorption_percent": 0.0}, "ground_state": {"method": "r²SCAN", "program": "dft", "energy_above_hull_meV_per_atom": 92, "magnetic_order": "none"}, "notes_on_the_results": {"notes": ["Every transition is moved up by 0.88 eV, which makes the least direct gap 4.06 eV, as in HSE06. The band gap in HSE06 is 4.03 eV, and without phonons nothing is absorbed between the two.", "The transition across r²SCAN's least direct gap, at the zone-boundary point k = (0, 0.5, 0), is forbidden or nearly so: its Kane energy 2|p|²/m is under 0.01 eV. The first transition at that point whose mean Kane energy is 1 eV or more lies 0.62 eV higher.", "Direct absorption that is under 1 per μm, but can still matter in a thick piece, begins at the least direct gap of 4.06 eV.", "Some polarisation reaches 1 per μm at 4.24 eV, and at 4.65 eV all of them do, a spread of 0.41 eV. By axis, it is first reached at 4.65 eV along a, 4.24 eV along b and 4.54 eV along c.", "Up to 11 eV, the mean ε₂, smoothed by 0.1 eV, has peaks of 6.9 at 6.6 eV and 5.0 at 9.5 eV.", "The onsets share the error of HSE06's gap. In our tests on crystals other than halides to which it gave 4 to 6 eV, HSE06 missed 14 measured band gaps by 0.4 eV on average, nearly always too narrow, and 28 edges of absorption by as much, either way."]}, "run_times": {"this_property": ["HSE06 single point with band energies (16 atoms, 36 k-points, bands at 8 k-points): 19 s on 16 vCPUs (AMD EPYC).", "r²SCAN single point with independent-particle optics (16 atoms, 96 k-points, 48-point k-mesh for the optics, 110 bands, k·p interpolation between the k-points): 49 s on 4 vCPUs (AMD EPYC).", "r²SCAN single point with independent-particle optics (16 atoms, 96 k-points, 1 k-point for the optics, 35 empty bands): 22 s on 4 vCPUs (AMD EPYC).", "Together these used 9.8 vCPU-minutes."]}}